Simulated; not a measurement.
{"formula": "Mg3Zn", "space_group": "Cmcm", "property": "relaxed structure and formation energy", "method": {"name": "r²SCAN", "program": "dft", "known_error": "On alloys and other crystals with few anions or none in our tests, it missed measured formation enthalpies by 0.05 eV per atom and volumes by 1.5% on average. Its competing phases and elements may have used any of our builds. Put on one zero, their energies agreed within 0.13 meV per atom in nine of ten, but about one magnetic run in fifty ended in another state."}, "notes": ["A learned potential took the relaxation's first steps, and DFT finished it. No distortion of lower symmetry was looked for, except any that an order of spins or orbitals brings, so the crystal may be unstable against one.", "The hull is built from a list of measured and predicted phases of these elements, in the same method. Most of those were relaxed by a learned potential and then loosely by DFT, which in a few left the potential's cell as it was.", "The states at the Fermi level are averaged over about 0.1 eV.", "A label such as Mg1 counts that element's sites, in the structure's order.", "The formation energy is relative to hcp Mg and hcp Zn."], "values": {"formation_energy_eV_per_atom": -0.052, "energy_above_hull_meV_per_atom": 10, "cohesive_energy_eV_per_atom": 1.7, "band_gap_eV": 0.0, "states_at_fermi_level_per_eV_per_atom": 0.34, "unenhanced_sommerfeld_coefficient_mJ_per_K2_per_mol_of_atoms": 0.8, "density_g_per_cm3": 2.88, "volume_Å3_per_atom": 19.96, "magnetic_order": "none", "dimensions_of_bonding": 3, "is_polar": false, "nearest_neighbours_Å": {"Mg–Zn": 2.8}, "neighbours": {"Mg1": "3 Zn (2 at 2.86 and 1 at 3.11 Å) and 10 Mg (4 at 3.17 and 6 at 3.22 Å)", "Mg2": "3 Zn (2 at 2.80 and 1 at 2.89 Å) and 9 Mg (3 at 3.04, 2 at 3.17 and 4 at 3.22 Å) [anticuboctahedron]", "Zn": "9 Mg at 2.80 to 3.11 Å and 2 Zn at 3.22 Å"}, "lowest_mixture_of_other_formulas": [{"formula": "Mg", "share_of_atoms": 0.625}, {"formula": "MgZn2", "space_group": "P6_3/mmc", "share_of_atoms": 0.375, "formation_energy_eV_per_atom": -0.165, "structure_is_from": "the Materials Project"}], "energy_above_that_mixture_meV_per_atom": 10}, "measured": ["Measured on Mg75Zn25 (amorphous): density 2.65 g/cm³ (metallic glass)."], "structure": {"cell": {"a": 3.219, "b": 10.952, "c": 9.059}, "sites": [["Mg", "4c", 0, 0.0395, 0.25], ["Mg", "8f", 0, 0.3643, 0.0348], ["Zn", "4c", 0, 0.7551, 0.25]], "relaxed_in": "r²SCAN", "before_relaxation": {"source": "a calculated one from the Open Quantum Materials Database", "space_group": "Cmcm", "cell": {"a": 3.245, "b": 11.014, "c": 9.074}, "sites": [["Mg", "4c", 0, 0.0372, 0.25], ["Mg", "8f", 0, 0.3649, 0.0326], ["Zn", "4c", 0, 0.7557, 0.25]]}}, "notes_on_the_results": {"notes": ["Learned potentials relaxed some other structures of this formula and put them higher, and DFT didn't calculate them, so one may still be lower. The nearest are in space groups P6_3/mmc, R32 and Pm-3m, and are estimated to lie about 20, 30 and 40 meV per atom higher.", "The relaxed crystal is itself among the listed phases, one built by analogy with a form of Ca₃Zn.", "No moments survive from a start with parallel spins."]}, "run_times": {"relaxation_and_ground_state": ["The learned potential PET-MAD, first guess at the structure, which DFT may not use (8 atoms): 15 s on 4 vCPUs (AMD EPYC).", "r²SCAN single point, 4 runs (8 atoms): from 8 s (81 k-points, spin-polarised) to 20 s (600 k-points) on 4 vCPUs (AMD EPYC), summing to 52 s.", "r²SCAN relaxation, 2 runs (8 atoms, 5 steps): 9 s (288 k-points) and 12 s (600 k-points) on 16 vCPUs (AMD EPYC).", "r²SCAN single point with band energies (8 atoms, 288 k-points, bands at 238 k-points): 9 s on 16 vCPUs (AMD EPYC).", "Together these used 12 vCPU-minutes."]}}